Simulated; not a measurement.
{"step": "MoOCl4* → MoOCl3* + Cl*", "covered_by": "Zn*, 16 in the cell, or 14.3 a nm²", "face": "Mo(110)", "about": "Part of a network of reactions for the thermal atomic layer deposition of Mo on itself. The slab was cut from the crystal at rev-vdW-DF2's lattice (a = 3.149 Å), and is 6.7 Å thick, with its lowest 50% of atoms held. In rev-vdW-DF2's tests of this slab with Cl, CO and an adatom, a finer k-mesh than the energies' moved an energy of adsorption by up to 0.03 eV (1.5%), a wider cell (where the site was the same) by 0.02 eV (0.8%), and more held layers by 0.02 eV (0.9%), where the percentages are of those energies' mean size. ", "method": "Plane-wave PAW DFT in our DFT code. rev-vdW-DF2 made the structures and vibrations, from starts that learned potentials proposed, and r²SCAN+rVV10, optB88-vdW and RPBE are single points on those structures. optB88-vdW is close kin to rev-vdW-DF2, so their agreement shows little. RPBE has no dispersion, so it binds large fragments too weakly, to the slab and to each other. A star marks what is adsorbed. Energies are electronic, with no zero-point energy unless they say so. PET-MAD ran with D3 dispersion. The slab is Mo64, with its lowest 32 atoms held, in a cell of 1.12 nm² by 27.5 Å, with a dipole correction. Its k-mesh is 2×2 shifted for structures and 3×3 for energies, which are extrapolated from a Gaussian smearing of 0.2 eV. Each energy had a search for lower electronic states. rev-vdW-DF2's also tested for a magnet, and the other methods have spin only where it found one. In a bond or a structure the slab's atoms are marked (s) and the layer's (l), and z is from the slab's highest atom under the layer alone. Atoms count as bonded within 1.22 times the sum of their covalent radii plus 0.1 Å, and hollows of different stacking aren't told apart. Wavenumbers are with the slab held still, so by the reduced mass the stretch of a bond to one of its atoms is too low, by up to about half where that atom is much the lighter. The layer is held still too, so the stretch of a heavy atom's bond to one of its light atoms can be several times too low. The layer serves as the surface. Its atoms stay near their places in the lowest arrangement found in which all touch the slab, and none of the slab's moves by over about 1.8 Å. Each energy is taken against that layer alone. Whatever the equation names is added to the whole layer. Whether such a layer would form, or last at a process's temperature, isn't tested here. Each reactant and product is at its lowest found, in a cell of its own with the whole layer. But MoOCl4* was sought by landing the free molecule, so a lower form may lie behind a barrier. A path may pass through such a form, and the values still count from the given one.", "the_layer_alone_in_rev-vdW-DF2": {"copies_by_their_bonds": {"Zn to 4 Mo": 16}, "contacts_of_bonding_length_between_copies": {"Zn–Zn": 32}}, "search": "The learned potential PET-MAD began 18 scans and 40 guesses with the bonds half made, and refined the lowest. DFT tried 2 of its lowest paths, and a lower one may exist. Moves between sites are taken to be faster than the step.", "known_errors": ["Against 15 barriers of small molecules on Ru, Rh, Ir and NiAl, derived from measurements (three are those of functionals that match molecular beams, one of them RPBE), the mean absolute error was 0.41 eV (46% of the mean size) in rev-vdW-DF2, 0.50 (55%) in r²SCAN+rVV10, 0.35 (39%) in optB88-vdW and 0.16 (18%) in RPBE. On average rev-vdW-DF2 put the 7 from the gas 0.56 eV (77%) too low, the 5 splittings on the surface 0.29 eV (31%) too low and the 3 recombinations 0.28 eV (22%) too high. In rev-vdW-DF2, 29 differences between them of over 0.2 eV (0.87 on average) were 58% off, and 86% had the right sign. So rev-vdW-DF2 missed our pass mark (0.2 eV and 25%, with differences under 50% off and 85% right in sign). RPBE met it. Trends between faces are barely tested. No measured case had a halogen, a precursor or a large ligand, or was on Mo or a silicide.", "In all 26 whole reactions that were checked against tabulated enthalpies (of metal halides, carbonyls and RuO₄), all four methods put the way from the gaseous precursor to the film too far uphill, by a mean 1.6 to 1.9 eV a molecule (47% to 57% of the mean size). Their spread doesn't show this error, and how it's shared among the steps is unknown.", "That check is of clean faces. Among spectators only two values were checked, water's binding among O on Ru and CO's barrier to burning among O on Rh (with 0.44 of a layer, against the measured 0.5), and the mean absolute error was 0.18 eV (20% of the mean size) in rev-vdW-DF2, 0.33 (37%) in r²SCAN+rVV10, 0.18 (21%) in optB88-vdW and 0.27 (30%) in RPBE. These are too few for a pass.", "A lower arrangement may exist. A fragment that is no step's reactant has seldom had such a start.", "Of 161 random states and tops on covered faces, a search twice as long from another seed found one lower by over 0.1 eV for 29 (18%), by 1.12 eV at most, and only a higher one for 25. It found one for 1 of the 2 that had none.", "In 14 random cases with no spin in the narrower cells, VASP's r²SCAN+rVV10 gave the saddles' heights over their two ends within 0.008 eV of this program's on average (1.0% of their mean size), and 0.04 eV at worst."], "outcome": "The top is a saddle that was converged on DFT's forces, with a negative curvature along its mode. DFT relaxations from its two sides gave the structures before and after it. Those could stop at 0.05 eV/Å, so either may be a shelf and no true minimum. It's the highest point of a path of several stages, not all of which DFT followed.", "top_above_the_reactants_eV": {"covered": {"rev-vdW-DF2": 0.43, "r²SCAN+rVV10": 0.36, "optB88-vdW": 0.43, "RPBE": 0.52, "range": "0.16 eV, 37% of their mean size (0.07 eV without RPBE)"}, "clean": {"rev-vdW-DF2": 0.0, "r²SCAN+rVV10": 0.0, "optB88-vdW": 0.0, "RPBE": 0.0}}, "top_above_the_free_molecule_eV": {"covered": {"rev-vdW-DF2": -2.05, "r²SCAN+rVV10": -2.82, "optB88-vdW": -2.19, "RPBE": -0.49, "range": "2.33 eV, 123% of their mean size (0.77 eV without RPBE)", "signs": "agree"}, "clean": {"rev-vdW-DF2": -6.07, "r²SCAN+rVV10": -6.8, "optB88-vdW": -5.98, "RPBE": -3.89}}, "rise_of_the_top_from_the_clean_face_eV": {"rev-vdW-DF2": 4.02, "r²SCAN+rVV10": 3.98, "optB88-vdW": 3.79, "RPBE": 3.4, "range": "0.62 eV, 16% of their mean size (0.23 eV without RPBE)", "signs": "agree"}, "rates": {"about": "By transition-state theory, at kT/h over the highest in free energy of the top and the two sides, with no tunnelling, diffusion or count of equivalent paths. Where two fragments meet, a constant is per site, and is to be multiplied by both coverages. The adsorbate's atoms vibrate harmonically on a rigid slab, with imaginary modes and those under 50 cm⁻¹ raised to that, which understates the entropy of what is loosely bound. They leave out the layer's own vibrations and the entropy of its arrangements. The products apart have no energy here, so no rise to them is counted.", "°C": [200, 300, 400], "forward": {"rev-vdW-DF2_zero_point_change_to_the_top_eV": -0.02, "rev-vdW-DF2_prefactor_over_the_top_at_300_°C_per_s": "3.7e+12", "log10_rate_constant_per_s": {"rev-vdW-DF2": [8.1, 8.9, 9.5], "r²SCAN+rVV10": [8.8, 9.5, 10.0], "optB88-vdW": [8.1, 8.9, 9.5], "RPBE": [7.2, 8.2, 8.8], "range": [1.6, 1.3, 1.2], "range_without_RPBE": [0.7, 0.6, 0.5]}}, "from_the_gas": {"about": "Of an ideal gas that is trapped at every collision, and then either leaves or takes this step, on 15 sites a nm².", "collisions_per_site_and_s_at_10_Pa": [5100.0, 4600.0, 4300.0], "log10_chance_per_collision": {"rev-vdW-DF2": [0.0, 0.0, 0.0], "r²SCAN+rVV10": [0.0, 0.0, 0.0], "optB88-vdW": [0.0, 0.0, 0.0], "RPBE": [-0.2, -0.7, -1.1], "range": [0.2, 0.7, 1.1], "range_without_RPBE": [0.0, 0.0, 0.0]}}}, "in_rev-vdW-DF2": {"apart": {"MoOCl4*": "Cl to 1 Zn (×4)", "MoOCl3*": "Mo to 1 Zn; Cl to 1 Zn (×3)"}, "along_the_path": {"before": {"eV_against_the_top_on_the_structures_mesh": -0.07, "parting_Mo1–Cl3_Å": 2.57, "bonded": "Mo to 1 Zn; Cl to 1 Zn (×4)"}, "top": {"eV_against_the_top_on_the_structures_mesh": 0.0, "parting_Mo1–Cl3_Å": 2.94, "bonded": "Mo to 1 Zn; Cl to 1 Zn (×4)"}, "after": {"eV_against_the_top_on_the_structures_mesh": -0.48, "parting_Mo1–Cl3_Å": 4.55, "bonded": "Mo to 2 Zn; Cl to 1 Zn (×3); Cl to 3 Zn"}}, "at_the_top": {"bonds_to_the_slab_Å": {"Mo1–Zn(l)": [2.77], "Cl2–Zn(l)": [2.49], "Cl3–Zn(l)": [2.38], "Cl4–Zn(l)": [2.45], "Cl5–Zn(l)": [2.37]}, "own_bonds_Å": {"Mo1–Cl2": 2.4, "Mo1–Cl3": 2.94, "Mo1–Cl4": 2.41, "Mo1–Cl5": 2.5, "Mo1–O6": 1.67}, "bader_charge_e": -1.25, "bader_charges_e": {"Mo1": 1.67, "Cl2": -0.55, "Cl3": -0.57, "Cl4": -0.56, "Cl5": -0.56, "O6": -0.69}, "work_function_eV": {"the_layer_alone": 4.59, "with_it": 5.25}, "moment_of_the_cell_μB": 0.65, "wavenumbers_cm-1": "94i 40 43 58 86 104 132 139 145 170 173 190 222 227 247 283 309 981", "structure_Å": "Mo1 0.00 0.00 4.80; Cl2 1.51 1.86 4.71; Cl3 -2.36 -1.66 4.27; Cl4 -1.70 1.70 4.59; Cl5 2.14 -1.26 4.51; O6 -0.27 -0.80 6.24; Zn(l) -0.28 -0.92 2.20; Zn(l) 1.52 1.79 2.22; Zn(l) -3.09 -0.82 2.17; Zn(l) -1.29 1.68 2.18; Zn(l) 2.46 -0.88 2.19"}}, "notes": ["MoOCl4* is bound differently on the clean face (Mo to 4 Mo; Cl to 3 Mo (×2); Cl to 2 Mo; O to 3 Mo), so the two faces' values are of unlike states.", "MoOCl4* is taken as it lands from the gas, with no full bond from its Mo to the slab. A form with one may be much lower, and may be the one in which it lands on another face.", "On the clean face, the saddle's mode hardly changes the reacting Mo–Cl distance, so it's mainly another motion, such as a turn, a slide or an approach to the slab."], "doubts": ["Some of these results are doubtful; see the notes after them."], "notes_on_the_results": {"doubts": ["In rev-vdW-DF2 2 of 4 starts of MoOCl4* on the clean face didn't stay as they were. The lowest of those became MoOCl2* + 2 Cl*, 1.17 eV below the given state, which may be short-lived.", "On PET-MAD 63 of 64 starts of MoOCl4* on the clean face broke up, so it may split as it lands. Its state is only the lowest that stayed whole.", "In rev-vdW-DF2 1 of 5 starts of MoOCl3* on the clean face didn't stay as they were. The lowest of those became MoOCl2* + Cl*, 0.23 eV below the given state, which may be short-lived.", "On PET-MAD 60 of 64 starts of MoOCl3* on the clean face broke up, so it may split as it lands. Its state is only the lowest that stayed whole."]}, "run_times": ["a search for a fragment's layers with the learned potential PET-MAD (89 atoms): 1,170 s on 16 vCPUs (AMD EPYC).", "anneals by molecular dynamics, and relaxations with a learned potential, and not DFT (80 atoms): 114 s on one shared H100.", "relaxations with a learned potential, and not DFT (80 atoms): 1 s on one shared H100.", "rev-vdW-DF2 relaxation of a slab in our DFT code (80 atoms): 41 s on 16 vCPUs (AMD EPYC).", "rev-vdW-DF2 single point on a slab in our DFT code, with a search for lower electronic states, 4 runs (80 to 86 atoms): 30 to 817 s each on 16 vCPUs (AMD EPYC, Intel Xeon).", "a search for a fragment's poses with the learned potential PET-MAD (86 atoms): 356 s on 16 vCPUs (AMD EPYC).", "a search for a step's saddles with the learned potential PET-MAD (86 atoms): 1,533 s on 16 vCPUs (AMD EPYC).", "rev-vdW-DF2 search for a saddle and its ends in our DFT code, with the learned potential PET-MAD choosing the steps (86 atoms): 2,060 s on 16 vCPUs (Intel Xeon).", "r²SCAN+rVV10 single point on a slab in our DFT code, with a search for lower electronic states, 2 runs (80 to 86 atoms): 274 to 872 s each on 16 vCPUs (Intel Xeon).", "optB88-vdW single point on a slab in our DFT code, with a search for lower electronic states, 2 runs (80 to 86 atoms): 66 to 541 s each on 16 vCPUs (AMD EPYC, Intel Xeon).", "RPBE single point on a slab in our DFT code, with a search for lower electronic states, 2 runs (80 to 86 atoms): 69 to 522 s each on 16 vCPUs (AMD EPYC, Intel Xeon).", "rev-vdW-DF2 force constants of an adsorbate by finite differences in our DFT code (86 atoms): 1,089 s on 16 vCPUs (Intel Xeon)."]}